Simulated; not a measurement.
{"formula": "Li2AgMnCl6", "space_group": "P1", "property": "magnetic ground state among collinear orders", "method": {"name": "r²SCAN+U (U = 1.7 eV on Mn)", "program": "dft", "known_error": "On oxides and halides with a U in our tests, it told rightly whether a magnet has a net moment or is an antiferromagnet in 158 of 184, missed measured ordered moments by 0.3 μB on average, and gave an order to 10 of 11 that really have none. Its competing phases and elements may have used any of our builds. Put on one zero, their energies agreed within 0.13 meV per atom in nine of ten, but about one magnetic run in fifty ended in another state."}, "notes": ["The moments are spins alone, and a site's is that within a sphere whose radius is about 0.4 of its atom's shortest bond.", "A label such as Cl3 counts that element's sites, in the structure's order.", "The polarisation is averaged over about 0.1 eV."], "caution": "Some of these results are doubtful; see the notes after them.", "structure": {"cell": {"a": 6.356, "b": 6.502, "c": 6.849, "alpha": 64.18, "beta": 63.04, "gamma": 58.81}, "sites": [["Li", "1a", 0, 0, 0], ["Li", "1a", 0.4852, 0.4837, 0.5214], ["Ag", "1a", 0.1909, 0.1944, 0.4311], ["Mn", "1a", 0.6885, 0.6882, 0.9427], ["Cl", "1a", 0.0768, 0.7642, 0.7296], ["Cl", "1a", 0.298, 0.6197, 0.1956], ["Cl", "1a", 0.4249, 0.0804, 0.7082], ["Cl", "1a", 0.6004, 0.9194, 0.201], ["Cl", "1a", 0.7812, 0.4212, 0.713], ["Cl", "1a", 0.9076, 0.2923, 0.2087]], "relaxed_in": "r²SCAN+U (U = 1.7 eV on Mn)", "starting_structure": "a calculated one from the Alexandria database"}, "values": {"magnetic_order": "ferrimagnetic", "kind_of_order_is_decided_in_this_method": true, "net_moment_μB_per_formula_unit": 4.0, "magnetisation_T": 0.22, "site_moments_μB": {"Ag": -0.27, "Mn": 4.25, "Cl3": -0.07, "Cl4": -0.07, "Cl5": -0.07, "Cl6": -0.06}, "spin_polarisation_at_fermi_level_percent": 100, "whole_band_gap_of_the_insulating_spin_eV": 4.16, "list_of_orders": [{"order": "parallel spins on Mn with Ag opposed", "energy_meV_per_magnetic_atom": 0}, {"order": "spins opposed in none of the Mn–Mn pairs at 6.31 Å, all at 6.36 Å and none at 6.85 Å", "energy_meV_per_magnetic_atom": 15.2}, {"order": "spins opposed in all of the Mn–Mn pairs at 6.31 Å, all at 6.36 Å and none at 6.85 Å", "energy_meV_per_magnetic_atom": 89}, {"order": "spins opposed in all of the Mn–Mn pairs at 6.31 Å, none at 6.36 Å and none at 6.85 Å", "energy_meV_per_magnetic_atom": 91}]}, "ground_state": {"method": "r²SCAN+U", "program": "dft", "energy_above_hull_meV_per_atom": 22}, "notes_on_the_results": {"notes": ["By their coarse meshes of k-points, the list's energies can be several meV off.", "This is the lowest state found from 21 collinear starts. The list's distances and energies, per Mn, are from rougher runs with fewer k-points, on the structure relaxed from parallel spins. With the two compared states relaxed and with the full k-points, the best other state whose large spins aren't parallel lies 9.9 meV per Mn higher. The list leaves out further states, from +104 up.", "The electrons with a U may settle in several states, and this is the lowest that a search found in this cell.", "It is a half-metal, with its gap in the minority spin.", "The crystal comes out as a metal with its U, which suits insulators: a U favours moments, and an order of charges or orbitals that would open a gap can be missed."]}}